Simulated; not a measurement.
{"formula": "TlI", "space_group": "Pm-3m", "property": "relaxed structure and ground state", "method": {"name": "LAK", "program": "VASP 6.6.1", "in_general": "The crystal is relaxed with density functional theory in VASP, a plane-wave PAW code, using LAK, a meta-GGA functional, with spin. DFT starts from a learned potential's guess (PET-MAD or PET-OMat) where that lies near the starting structure, and from the starting structure too where the guess goes far. A few collinear magnetic orders are tried wherever a moment survives, and the relaxation keeps the starting symmetry unless such an order lowers it. All this is at 0 K, for perfectly ordered crystals, without zero-point energy, spin–orbit coupling, a Hubbard U or long-range dispersion forces. VASP gives the energies, forces and stresses, and our own optimiser moves the atoms and the cell, with the stress corrected for the finite cutoff.", "caveats": ["Spin–orbit coupling, which is left out, may narrow this gap. In our tests on 202 insulators with thallium, pooled over methods from PBE and r²SCAN to hybrids and G₀W₀, it took 0.15 eV off the gap in the median, and up to 1.0."]}, "values": {"volume_Å3_per_atom": 41.46, "density_g_per_cm3": 6.63, "formation_energy_eV_per_atom": -0.81, "band_gap_eV": 2.36, "least_direct_gap_eV": 2.74, "magnetic_order": "none"}, "structure": {"cell": {"a": 4.361}, "sites": [["Tl", "1a", 0, 0, 0], ["I", "1b", 0.5, 0.5, 0.5]], "relaxed_in": "LAK", "starting_structure": "a calculated one from the Materials Project", "before_relaxation": {"space_group": "Pm-3m", "cell": {"a": 4.238}, "sites": [["Tl", "1a", 0, 0, 0], ["I", "1b", 0.5, 0.5, 0.5]]}}, "notes_on_the_results": {"notes": ["Relaxed TlI: space group Pm-3m, 2 atoms in the primitive cell, 41.46 Å³ per atom, 6.63 g/cm³", "Neighbours: Tl has 8 I at 3.78 Å [TlI₈ cube]. I has 8 Tl at 3.78 Å.", "Formation energy: −0.810 eV per atom, from hcp Tl (space group P6_3/mmc) and solid I₂ (space group Cmce).", "Magnetism: no moments survive from a start with parallel spins.", "Band gap (LAK): 2.36 eV, indirect, from a point near k = (0.17, 0.17, 0.17) to R. The least direct gap is 2.74 eV, at X. Spin–orbit coupling, which is left out, may narrow this gap. In our tests on 202 insulators with thallium, pooled over methods from PBE and r²SCAN to hybrids and G₀W₀, it took 0.15 eV off the gap in the median, and up to 1.0. Here k is in the reciprocal axes of the conventional cell."]}, "run_times": {"this_calculation": ["VASP, LAK single point (2 atoms, 54 k-points, spin-polarised, light settings): 20 s on 4 vCPUs (AMD EPYC).", "The learned potential PET-OMat, finite-difference Hessian to precondition DFT's relaxation, 2 runs (2 atoms): 8 s each on 4 vCPUs (AMD EPYC).", "VASP, LAK relaxation, 2 runs (2 atoms): 49 s (256 k-points, 3 steps) and 54 s (54 k-points, 4 steps) on 4 vCPUs (AMD EPYC).", "VASP, LAK single point with band energies (2 atoms, 108 k-points, bands at 74 k-points): 66 s on 4 vCPUs (AMD EPYC).", "Together these used 14 vCPU-minutes."]}}